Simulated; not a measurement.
{"series": "Quadrupole couplings: pairs of H in oxygen vacancies in amorphous In–Ga–Zn oxides with In:Zn = 1:1", "what_changes": "Ga's share of the cations, and the rate of cooling where the members' names differ in it", "about": "These values are gathered from the members' own records, and the series may have further members that aren't given here. A pair of members is compared in the methods that have both. The methods disagree on it if two put it in opposite orders, each by more than any stated margin, and it's otherwise too close to tell if one is within that margin. Signs are counted likewise. A percentage is null where the mean size is within the margin. Agreement between methods doesn't show that they're right.", "quantities": [{"quantity": "the mean over a film of the size of ²H's C_Q at a hydroxyl's H at charge +2, in MHz", "methods_and_checks": ["Plane-wave PAW DFT in VASP 6.6.1, with the potentials In_d, Ga_d_GW, Zn, O and H, at 450 eV, in a periodic amorphous cell of about 72 metal atoms, made self-consistent at the one k-point (¼, ¼, ¼). Each run begins with a rough one in PBEsol, which in a charged cell gives a BRMIX warning, as it starts from neutral atoms. Every run is a single point at a structure that r²SCAN relaxed in our DFT code, in a cell that a learned potential had quenched. A defect's structure is a minimum from a search about one site. It needn't be the lowest there, nor its charge the stable one. The cell has one defect for about 100 O, and a uniform background cancels any charge. Its O are matched to the perfect film's by the least movement, which also names any vacant site, and a distance from the defect is from the nearest of that site and its H. r²SCAN and LAK are meta-GGAs, and HSE06 is a screened hybrid. A quadrupole coupling, as NMR sees it, is C_Q = eQV_zz/h, where V_zz is the largest principal value in size of the electric field gradient at the nucleus, with the atoms at rest and no spin. η is that tensor's asymmetry, from 0 to 1, and near 1 the sign of C_Q means little. Q is 2.85783 for ²H, −25.58 for ¹⁷O, 772 for ¹¹⁵In, 107 for ⁷¹Ga and 122 for ⁶⁷Zn, in mb (Pyykkö, Mol. Phys. 116, 1328, 2018), the last good to 8%. The cores are frozen, so their polarisation is left out. The atoms described are any H, any hydroxyl's O, the nearest metal to any H on metal and, where electrons are trapped, the nearby metal or pair of metals whose spheres gain most s electrons in r²SCAN. Beside an H, those must also match the metals that hold the electrons in our DFT code. If that leaves no O or no metal, the most changed one is added, which is that within 4 Å whose 1s level the defect moves most, up or down. In, Ga and Zn count as bonded to O within 2.65, 2.35 and 2.5 Å, and to H within 2.45, 2.2 and 2.25, and H to O within 1.3. Against PySCF's r²SCAN with all electrons in 11 small molecules, the gradients at In, Ga and Zn were on average 10 to 12% too small with the usual potentials, and 2 to 4% with semicore ones, which free the next s and p shells. With either they were about 4% too small at O, and 3% too large at H. In four cells of amorphous InGaZnO₄, semicore potentials raised In's by 10%, Ga's by 9% and Zn's by 4%. No value here is corrected for that. In five defects' cells with the usual potentials, a cutoff of 600 eV or four k-points moved an element's in r²SCAN by under 1% on average. No larger cell was tried, and no second code has repeated a film. Against seven measured couplings of Zn, Ga and O in crystalline oxides and hydroxides, r²SCAN's median miss was 20%, which misses our bar of 15%, LAK's 20% and HSE06's 18%. r²SCAN's were 20 to 26% too small at three Ga, 43% at the one Zn, and up to 17% too large at three O. With semicore potentials, which we tried afterwards, its median miss was 18%. We found none at In or H, or in a film. Sites with no such form, which can be most of them, give no value. Two sites that lead to one form count once, and a quantity is over those that have it in all its methods. The methods share their atoms, so they can agree on a difference that is only the sample's scatter."], "members": [{"member": "In:Ga:Zn = 1:0:1, cooled at 10 K/ps", "note": "Over 7 values, with a standard error of about 0.015. In 1, the form relaxes to another structure in HSE06. In 1, the form leaves a lasting rearrangement of the film.", "r²SCAN": 0.205, "LAK": 0.203, "HSE06": 0.206}, {"member": "In:Ga:Zn = 2:1:2, cooled at 10 K/ps", "note": "Over 7 values, with a standard error of about 0.017. In 2, the form relaxes to another structure in HSE06. In 1, the form leaves a lasting rearrangement of the film.", "r²SCAN": 0.221, "LAK": 0.22, "HSE06": 0.222}, {"member": "In:Ga:Zn = 1:1:1, cooled at 10 K/ps", "note": "Over 15 values, with a standard error of about 0.017. In 2, the form leaves a lasting rearrangement of the film. In 1, the form relaxes to another structure in HSE06.", "r²SCAN": 0.219, "LAK": 0.217, "HSE06": 0.22}, {"member": "In:Ga:Zn = 1:2:1, cooled at 10 K/ps", "note": "Over 8 values, with a standard error of about 0.021. In 2, the form leaves a lasting rearrangement of the film.", "r²SCAN": 0.229, "LAK": 0.228, "HSE06": 0.23}, {"member": "In:Ga:Zn = 1:4:1, cooled at 10 K/ps", "note": "Over 9 values, with a standard error of about 0.011. In 1, the form lies over another that a wider search found at its site. In 1, the form leaves a lasting rearrangement of the film. In 1, the form relaxes to another structure in HSE06.", "r²SCAN": 0.234, "LAK": 0.233, "HSE06": 0.235}], "agreement": {"margin": 0.029, "all methods": {"on_each_member's_sign": {"agree": 5, "disagree": 0}, "on_each_pair's_order": {"agree": 0, "disagree": 0, "too_close_to_tell": 10}}, "LAK against r²SCAN": {"on_each_member's_sign": {"agree": 5, "disagree": 0}, "on_each_pair's_order": {"agree": 0, "disagree": 0, "too_close_to_tell": 10}, "mean_difference": -0.0014, "mean_absolute_difference_as_percent_of_the_mean_size": 0.6, "mean_absolute_difference_in_changes_between_members_as_percent_of_their_mean_size": null}, "HSE06 against r²SCAN": {"on_each_member's_sign": {"agree": 5, "disagree": 0}, "on_each_pair's_order": {"agree": 0, "disagree": 0, "too_close_to_tell": 10}, "mean_difference": 0.001, "mean_absolute_difference_as_percent_of_the_mean_size": 0.5, "mean_absolute_difference_in_changes_between_members_as_percent_of_their_mean_size": null}}}, {"quantity": "the mean over a film of the size of ²H's C_Q at an H on metal at charge +2, in MHz", "methods_and_checks": ["Plane-wave PAW DFT in VASP 6.6.1, with the potentials In_d, Ga_d_GW, Zn, O and H, at 450 eV, in a periodic amorphous cell of about 72 metal atoms, made self-consistent at the one k-point (¼, ¼, ¼). Each run begins with a rough one in PBEsol, which in a charged cell gives a BRMIX warning, as it starts from neutral atoms. Every run is a single point at a structure that r²SCAN relaxed in our DFT code, in a cell that a learned potential had quenched. A defect's structure is a minimum from a search about one site. It needn't be the lowest there, nor its charge the stable one. The cell has one defect for about 100 O, and a uniform background cancels any charge. Its O are matched to the perfect film's by the least movement, which also names any vacant site, and a distance from the defect is from the nearest of that site and its H. r²SCAN and LAK are meta-GGAs, and HSE06 is a screened hybrid. A quadrupole coupling, as NMR sees it, is C_Q = eQV_zz/h, where V_zz is the largest principal value in size of the electric field gradient at the nucleus, with the atoms at rest and no spin. η is that tensor's asymmetry, from 0 to 1, and near 1 the sign of C_Q means little. Q is 2.85783 for ²H, −25.58 for ¹⁷O, 772 for ¹¹⁵In, 107 for ⁷¹Ga and 122 for ⁶⁷Zn, in mb (Pyykkö, Mol. Phys. 116, 1328, 2018), the last good to 8%. The cores are frozen, so their polarisation is left out. The atoms described are any H, any hydroxyl's O, the nearest metal to any H on metal and, where electrons are trapped, the nearby metal or pair of metals whose spheres gain most s electrons in r²SCAN. Beside an H, those must also match the metals that hold the electrons in our DFT code. If that leaves no O or no metal, the most changed one is added, which is that within 4 Å whose 1s level the defect moves most, up or down. In, Ga and Zn count as bonded to O within 2.65, 2.35 and 2.5 Å, and to H within 2.45, 2.2 and 2.25, and H to O within 1.3. Against PySCF's r²SCAN with all electrons in 11 small molecules, the gradients at In, Ga and Zn were on average 10 to 12% too small with the usual potentials, and 2 to 4% with semicore ones, which free the next s and p shells. With either they were about 4% too small at O, and 3% too large at H. In four cells of amorphous InGaZnO₄, semicore potentials raised In's by 10%, Ga's by 9% and Zn's by 4%. No value here is corrected for that. In five defects' cells with the usual potentials, a cutoff of 600 eV or four k-points moved an element's in r²SCAN by under 1% on average. No larger cell was tried, and no second code has repeated a film. Against seven measured couplings of Zn, Ga and O in crystalline oxides and hydroxides, r²SCAN's median miss was 20%, which misses our bar of 15%, LAK's 20% and HSE06's 18%. r²SCAN's were 20 to 26% too small at three Ga, 43% at the one Zn, and up to 17% too large at three O. With semicore potentials, which we tried afterwards, its median miss was 18%. We found none at In or H, or in a film. Sites with no such form, which can be most of them, give no value. Two sites that lead to one form count once, and a quantity is over those that have it in all its methods. The methods share their atoms, so they can agree on a difference that is only the sample's scatter."], "members": [{"member": "In:Ga:Zn = 1:0:1, cooled at 10 K/ps", "note": "Over 7 values, with a standard error of about 0.003. In 1, the form relaxes to another structure in HSE06. In 1, the form leaves a lasting rearrangement of the film.", "r²SCAN": 0.045, "LAK": 0.047, "HSE06": 0.047}, {"member": "In:Ga:Zn = 2:1:2, cooled at 10 K/ps", "note": "Over 7 values, with a standard error of about 0.007. In 2, the form relaxes to another structure in HSE06. In 1, the form leaves a lasting rearrangement of the film.", "r²SCAN": 0.055, "LAK": 0.057, "HSE06": 0.056}, {"member": "In:Ga:Zn = 1:1:1, cooled at 10 K/ps", "note": "Over 15 values, with a standard error of about 0.003. In 2, the form leaves a lasting rearrangement of the film. In 1, the form relaxes to another structure in HSE06.", "r²SCAN": 0.053, "LAK": 0.055, "HSE06": 0.055}, {"member": "In:Ga:Zn = 1:2:1, cooled at 10 K/ps", "note": "Over 8 values, with a standard error of about 0.006. In 2, the form leaves a lasting rearrangement of the film.", "r²SCAN": 0.059, "LAK": 0.062, "HSE06": 0.061}, {"member": "In:Ga:Zn = 1:4:1, cooled at 10 K/ps", "note": "Over 9 values, with a standard error of about 0.006. In 1, the form lies over another that a wider search found at its site. In 1, the form leaves a lasting rearrangement of the film. In 1, the form relaxes to another structure in HSE06.", "r²SCAN": 0.071, "LAK": 0.073, "HSE06": 0.073}], "agreement": {"margin": 0.009, "all methods": {"on_each_member's_sign": {"agree": 5, "disagree": 0}, "on_each_pair's_order": {"agree": 5, "disagree": 0, "too_close_to_tell": 5}}, "LAK against r²SCAN": {"on_each_member's_sign": {"agree": 5, "disagree": 0}, "on_each_pair's_order": {"agree": 6, "disagree": 0, "too_close_to_tell": 4}, "mean_difference": 0.0022, "mean_absolute_difference_as_percent_of_the_mean_size": 3.9, "mean_absolute_difference_in_changes_between_members_as_percent_of_their_mean_size": 3.4}, "HSE06 against r²SCAN": {"on_each_member's_sign": {"agree": 5, "disagree": 0}, "on_each_pair's_order": {"agree": 5, "disagree": 0, "too_close_to_tell": 5}, "mean_difference": 0.0018, "mean_absolute_difference_as_percent_of_the_mean_size": 3.2, "mean_absolute_difference_in_changes_between_members_as_percent_of_their_mean_size": 3.4}}}, {"quantity": "the mean over a film of the size of ²H's C_Q at an H on metal at charge 0, in MHz", "methods_and_checks": ["Plane-wave PAW DFT in VASP 6.6.1, with the potentials In_d, Ga_d_GW, Zn, O and H, at 450 eV, in a periodic amorphous cell of about 72 metal atoms, made self-consistent at the one k-point (¼, ¼, ¼). Each run begins with a rough one in PBEsol, which in a charged cell gives a BRMIX warning, as it starts from neutral atoms. Every run is a single point at a structure that r²SCAN relaxed in our DFT code, in a cell that a learned potential had quenched. A defect's structure is a minimum from a search about one site. It needn't be the lowest there, nor its charge the stable one. The cell has one defect for about 100 O, and a uniform background cancels any charge. Its O are matched to the perfect film's by the least movement, which also names any vacant site, and a distance from the defect is from the nearest of that site and its H. r²SCAN and LAK are meta-GGAs, and HSE06 is a screened hybrid. A quadrupole coupling, as NMR sees it, is C_Q = eQV_zz/h, where V_zz is the largest principal value in size of the electric field gradient at the nucleus, with the atoms at rest and no spin. η is that tensor's asymmetry, from 0 to 1, and near 1 the sign of C_Q means little. Q is 2.85783 for ²H, −25.58 for ¹⁷O, 772 for ¹¹⁵In, 107 for ⁷¹Ga and 122 for ⁶⁷Zn, in mb (Pyykkö, Mol. Phys. 116, 1328, 2018), the last good to 8%. The cores are frozen, so their polarisation is left out. The atoms described are any H, any hydroxyl's O, the nearest metal to any H on metal and, where electrons are trapped, the nearby metal or pair of metals whose spheres gain most s electrons in r²SCAN. Beside an H, those must also match the metals that hold the electrons in our DFT code. If that leaves no O or no metal, the most changed one is added, which is that within 4 Å whose 1s level the defect moves most, up or down. In, Ga and Zn count as bonded to O within 2.65, 2.35 and 2.5 Å, and to H within 2.45, 2.2 and 2.25, and H to O within 1.3. Against PySCF's r²SCAN with all electrons in 11 small molecules, the gradients at In, Ga and Zn were on average 10 to 12% too small with the usual potentials, and 2 to 4% with semicore ones, which free the next s and p shells. With either they were about 4% too small at O, and 3% too large at H. In four cells of amorphous InGaZnO₄, semicore potentials raised In's by 10%, Ga's by 9% and Zn's by 4%. No value here is corrected for that. In five defects' cells with the usual potentials, a cutoff of 600 eV or four k-points moved an element's in r²SCAN by under 1% on average. No larger cell was tried, and no second code has repeated a film. Against seven measured couplings of Zn, Ga and O in crystalline oxides and hydroxides, r²SCAN's median miss was 20%, which misses our bar of 15%, LAK's 20% and HSE06's 18%. r²SCAN's were 20 to 26% too small at three Ga, 43% at the one Zn, and up to 17% too large at three O. With semicore potentials, which we tried afterwards, its median miss was 18%. We found none at In or H, or in a film. Sites with no such form, which can be most of them, give no value. Two sites that lead to one form count once, and a quantity is over those that have it in all its methods. The methods share their atoms, so they can agree on a difference that is only the sample's scatter."], "members": [{"member": "In:Ga:Zn = 1:0:1, cooled at 10 K/ps", "note": "Over 14 values, with a standard error of about 0.004. In 6, the form leaves a lasting rearrangement of the film. In 2, the form relaxes to another structure in HSE06.", "r²SCAN": 0.057, "LAK": 0.059, "HSE06": 0.059}, {"member": "In:Ga:Zn = 2:1:2, cooled at 10 K/ps", "note": "Over 14 values, with a standard error of about 0.004. In 6, the form leaves a lasting rearrangement of the film.", "r²SCAN": 0.06, "LAK": 0.062, "HSE06": 0.062}, {"member": "In:Ga:Zn = 1:1:1, cooled at 10 K/ps", "note": "Over 30 values, with a standard error of about 0.004. In 12, the form leaves a lasting rearrangement of the film. In 2, the form relaxes to another structure in HSE06.", "r²SCAN": 0.063, "LAK": 0.065, "HSE06": 0.065}, {"member": "In:Ga:Zn = 1:2:1, cooled at 10 K/ps", "note": "Over 16 values, with a standard error of about 0.004. In 6, the form leaves a lasting rearrangement of the film.", "r²SCAN": 0.068, "LAK": 0.07, "HSE06": 0.069}, {"member": "In:Ga:Zn = 1:4:1, cooled at 10 K/ps", "note": "Over 16 values, with a standard error of about 0.004. In 6, the form leaves a lasting rearrangement of the film.", "r²SCAN": 0.07, "LAK": 0.072, "HSE06": 0.071}], "agreement": {"margin": 0.006, "all methods": {"on_each_member's_sign": {"agree": 5, "disagree": 0}, "on_each_pair's_order": {"agree": 4, "disagree": 0, "too_close_to_tell": 6}}, "LAK against r²SCAN": {"on_each_member's_sign": {"agree": 5, "disagree": 0}, "on_each_pair's_order": {"agree": 5, "disagree": 0, "too_close_to_tell": 5}, "mean_difference": 0.002, "mean_absolute_difference_as_percent_of_the_mean_size": 3.1, "mean_absolute_difference_in_changes_between_members_as_percent_of_their_mean_size": 0.0}, "HSE06 against r²SCAN": {"on_each_member's_sign": {"agree": 5, "disagree": 0}, "on_each_pair's_order": {"agree": 4, "disagree": 0, "too_close_to_tell": 6}, "mean_difference": 0.0016, "mean_absolute_difference_as_percent_of_the_mean_size": 2.5, "mean_absolute_difference_in_changes_between_members_as_percent_of_their_mean_size": 8.8}}}, {"quantity": "the mean over a film of the size of ¹¹⁵In's C_Q at the nearest metal to an H on metal at charge +2, in MHz", "methods_and_checks": ["Plane-wave PAW DFT in VASP 6.6.1, with the potentials In_d, Ga_d_GW, Zn, O and H, at 450 eV, in a periodic amorphous cell of about 72 metal atoms, made self-consistent at the one k-point (¼, ¼, ¼). Each run begins with a rough one in PBEsol, which in a charged cell gives a BRMIX warning, as it starts from neutral atoms. Every run is a single point at a structure that r²SCAN relaxed in our DFT code, in a cell that a learned potential had quenched. A defect's structure is a minimum from a search about one site. It needn't be the lowest there, nor its charge the stable one. The cell has one defect for about 100 O, and a uniform background cancels any charge. Its O are matched to the perfect film's by the least movement, which also names any vacant site, and a distance from the defect is from the nearest of that site and its H. r²SCAN and LAK are meta-GGAs, and HSE06 is a screened hybrid. A quadrupole coupling, as NMR sees it, is C_Q = eQV_zz/h, where V_zz is the largest principal value in size of the electric field gradient at the nucleus, with the atoms at rest and no spin. η is that tensor's asymmetry, from 0 to 1, and near 1 the sign of C_Q means little. Q is 2.85783 for ²H, −25.58 for ¹⁷O, 772 for ¹¹⁵In, 107 for ⁷¹Ga and 122 for ⁶⁷Zn, in mb (Pyykkö, Mol. Phys. 116, 1328, 2018), the last good to 8%. The cores are frozen, so their polarisation is left out. The atoms described are any H, any hydroxyl's O, the nearest metal to any H on metal and, where electrons are trapped, the nearby metal or pair of metals whose spheres gain most s electrons in r²SCAN. Beside an H, those must also match the metals that hold the electrons in our DFT code. If that leaves no O or no metal, the most changed one is added, which is that within 4 Å whose 1s level the defect moves most, up or down. In, Ga and Zn count as bonded to O within 2.65, 2.35 and 2.5 Å, and to H within 2.45, 2.2 and 2.25, and H to O within 1.3. Against PySCF's r²SCAN with all electrons in 11 small molecules, the gradients at In, Ga and Zn were on average 10 to 12% too small with the usual potentials, and 2 to 4% with semicore ones, which free the next s and p shells. With either they were about 4% too small at O, and 3% too large at H. In four cells of amorphous InGaZnO₄, semicore potentials raised In's by 10%, Ga's by 9% and Zn's by 4%. No value here is corrected for that. In five defects' cells with the usual potentials, a cutoff of 600 eV or four k-points moved an element's in r²SCAN by under 1% on average. No larger cell was tried, and no second code has repeated a film. Against seven measured couplings of Zn, Ga and O in crystalline oxides and hydroxides, r²SCAN's median miss was 20%, which misses our bar of 15%, LAK's 20% and HSE06's 18%. r²SCAN's were 20 to 26% too small at three Ga, 43% at the one Zn, and up to 17% too large at three O. With semicore potentials, which we tried afterwards, its median miss was 18%. We found none at In or H, or in a film. Sites with no such form, which can be most of them, give no value. Two sites that lead to one form count once, and a quantity is over those that have it in all its methods. The methods share their atoms, so they can agree on a difference that is only the sample's scatter."], "members": [{"member": "In:Ga:Zn = 1:0:1, cooled at 10 K/ps", "note": "Over 4 values, with a standard error of about 23. In 1, the form leaves a lasting rearrangement of the film.", "r²SCAN": 155.0, "LAK": 155.0, "HSE06": 163.0}, {"member": "In:Ga:Zn = 1:1:1, cooled at 10 K/ps", "note": "Over 4 values, with a standard error of about 97. In 1, the form relaxes to another structure in HSE06.", "r²SCAN": 311.0, "LAK": 308.0, "HSE06": 326.0}], "agreement": {"margin": 137.0, "all methods": {"on_each_member's_sign": {"agree": 2, "disagree": 0}, "on_each_pair's_order": {"agree": 1, "disagree": 0}}, "LAK against r²SCAN": {"on_each_member's_sign": {"agree": 2, "disagree": 0}, "on_each_pair's_order": {"agree": 1, "disagree": 0}, "mean_difference": -1.5, "mean_absolute_difference_as_percent_of_the_mean_size": 0.6, "mean_absolute_difference_in_changes_between_members_as_percent_of_their_mean_size": 1.9}, "HSE06 against r²SCAN": {"on_each_member's_sign": {"agree": 2, "disagree": 0}, "on_each_pair's_order": {"agree": 1, "disagree": 0}, "mean_difference": 11.5, "mean_absolute_difference_as_percent_of_the_mean_size": 4.9, "mean_absolute_difference_in_changes_between_members_as_percent_of_their_mean_size": 4.5}}}, {"quantity": "the mean over a film of the size of ¹¹⁵In's C_Q at the nearest metal to an H on metal at charge 0, in MHz", "methods_and_checks": ["Plane-wave PAW DFT in VASP 6.6.1, with the potentials In_d, Ga_d_GW, Zn, O and H, at 450 eV, in a periodic amorphous cell of about 72 metal atoms, made self-consistent at the one k-point (¼, ¼, ¼). Each run begins with a rough one in PBEsol, which in a charged cell gives a BRMIX warning, as it starts from neutral atoms. Every run is a single point at a structure that r²SCAN relaxed in our DFT code, in a cell that a learned potential had quenched. A defect's structure is a minimum from a search about one site. It needn't be the lowest there, nor its charge the stable one. The cell has one defect for about 100 O, and a uniform background cancels any charge. Its O are matched to the perfect film's by the least movement, which also names any vacant site, and a distance from the defect is from the nearest of that site and its H. r²SCAN and LAK are meta-GGAs, and HSE06 is a screened hybrid. A quadrupole coupling, as NMR sees it, is C_Q = eQV_zz/h, where V_zz is the largest principal value in size of the electric field gradient at the nucleus, with the atoms at rest and no spin. η is that tensor's asymmetry, from 0 to 1, and near 1 the sign of C_Q means little. Q is 2.85783 for ²H, −25.58 for ¹⁷O, 772 for ¹¹⁵In, 107 for ⁷¹Ga and 122 for ⁶⁷Zn, in mb (Pyykkö, Mol. Phys. 116, 1328, 2018), the last good to 8%. The cores are frozen, so their polarisation is left out. The atoms described are any H, any hydroxyl's O, the nearest metal to any H on metal and, where electrons are trapped, the nearby metal or pair of metals whose spheres gain most s electrons in r²SCAN. Beside an H, those must also match the metals that hold the electrons in our DFT code. If that leaves no O or no metal, the most changed one is added, which is that within 4 Å whose 1s level the defect moves most, up or down. In, Ga and Zn count as bonded to O within 2.65, 2.35 and 2.5 Å, and to H within 2.45, 2.2 and 2.25, and H to O within 1.3. Against PySCF's r²SCAN with all electrons in 11 small molecules, the gradients at In, Ga and Zn were on average 10 to 12% too small with the usual potentials, and 2 to 4% with semicore ones, which free the next s and p shells. With either they were about 4% too small at O, and 3% too large at H. In four cells of amorphous InGaZnO₄, semicore potentials raised In's by 10%, Ga's by 9% and Zn's by 4%. No value here is corrected for that. In five defects' cells with the usual potentials, a cutoff of 600 eV or four k-points moved an element's in r²SCAN by under 1% on average. No larger cell was tried, and no second code has repeated a film. Against seven measured couplings of Zn, Ga and O in crystalline oxides and hydroxides, r²SCAN's median miss was 20%, which misses our bar of 15%, LAK's 20% and HSE06's 18%. r²SCAN's were 20 to 26% too small at three Ga, 43% at the one Zn, and up to 17% too large at three O. With semicore potentials, which we tried afterwards, its median miss was 18%. We found none at In or H, or in a film. Sites with no such form, which can be most of them, give no value. Two sites that lead to one form count once, and a quantity is over those that have it in all its methods. The methods share their atoms, so they can agree on a difference that is only the sample's scatter."], "members": [{"member": "In:Ga:Zn = 1:0:1, cooled at 10 K/ps", "note": "Over 8 values, with a standard error of about 32. In 4, the form leaves a lasting rearrangement of the film. In 1, the form relaxes to another structure in HSE06.", "r²SCAN": 249.0, "LAK": 248.0, "HSE06": 261.0}, {"member": "In:Ga:Zn = 2:1:2, cooled at 10 K/ps", "note": "Over 7 values, with a standard error of about 51. In 2, the form leaves a lasting rearrangement of the film.", "r²SCAN": 282.0, "LAK": 281.0, "HSE06": 296.0}, {"member": "In:Ga:Zn = 1:1:1, cooled at 10 K/ps", "note": "Over 8 values, with a standard error of about 48. In 4, the form leaves a lasting rearrangement of the film.", "r²SCAN": 343.0, "LAK": 339.0, "HSE06": 358.0}], "agreement": {"margin": 72.0, "all methods": {"on_each_member's_sign": {"agree": 3, "disagree": 0}, "on_each_pair's_order": {"agree": 1, "disagree": 0, "too_close_to_tell": 2}}, "LAK against r²SCAN": {"on_each_member's_sign": {"agree": 3, "disagree": 0}, "on_each_pair's_order": {"agree": 1, "disagree": 0, "too_close_to_tell": 2}, "mean_difference": -2.0, "mean_absolute_difference_as_percent_of_the_mean_size": 0.7, "mean_absolute_difference_in_changes_between_members_as_percent_of_their_mean_size": null}, "HSE06 against r²SCAN": {"on_each_member's_sign": {"agree": 3, "disagree": 0}, "on_each_pair's_order": {"agree": 1, "disagree": 0, "too_close_to_tell": 2}, "mean_difference": 13.7, "mean_absolute_difference_as_percent_of_the_mean_size": 4.7, "mean_absolute_difference_in_changes_between_members_as_percent_of_their_mean_size": null}}}, {"quantity": "the mean over a film of the size of ¹⁷O's C_Q at a hydroxyl's O at charge +2, in MHz", "methods_and_checks": ["Plane-wave PAW DFT in VASP 6.6.1, with the potentials In_d, Ga_d_GW, Zn, O and H, at 450 eV, in a periodic amorphous cell of about 72 metal atoms, made self-consistent at the one k-point (¼, ¼, ¼). Each run begins with a rough one in PBEsol, which in a charged cell gives a BRMIX warning, as it starts from neutral atoms. Every run is a single point at a structure that r²SCAN relaxed in our DFT code, in a cell that a learned potential had quenched. A defect's structure is a minimum from a search about one site. It needn't be the lowest there, nor its charge the stable one. The cell has one defect for about 100 O, and a uniform background cancels any charge. Its O are matched to the perfect film's by the least movement, which also names any vacant site, and a distance from the defect is from the nearest of that site and its H. r²SCAN and LAK are meta-GGAs, and HSE06 is a screened hybrid. A quadrupole coupling, as NMR sees it, is C_Q = eQV_zz/h, where V_zz is the largest principal value in size of the electric field gradient at the nucleus, with the atoms at rest and no spin. η is that tensor's asymmetry, from 0 to 1, and near 1 the sign of C_Q means little. Q is 2.85783 for ²H, −25.58 for ¹⁷O, 772 for ¹¹⁵In, 107 for ⁷¹Ga and 122 for ⁶⁷Zn, in mb (Pyykkö, Mol. Phys. 116, 1328, 2018), the last good to 8%. The cores are frozen, so their polarisation is left out. The atoms described are any H, any hydroxyl's O, the nearest metal to any H on metal and, where electrons are trapped, the nearby metal or pair of metals whose spheres gain most s electrons in r²SCAN. Beside an H, those must also match the metals that hold the electrons in our DFT code. If that leaves no O or no metal, the most changed one is added, which is that within 4 Å whose 1s level the defect moves most, up or down. In, Ga and Zn count as bonded to O within 2.65, 2.35 and 2.5 Å, and to H within 2.45, 2.2 and 2.25, and H to O within 1.3. Against PySCF's r²SCAN with all electrons in 11 small molecules, the gradients at In, Ga and Zn were on average 10 to 12% too small with the usual potentials, and 2 to 4% with semicore ones, which free the next s and p shells. With either they were about 4% too small at O, and 3% too large at H. In four cells of amorphous InGaZnO₄, semicore potentials raised In's by 10%, Ga's by 9% and Zn's by 4%. No value here is corrected for that. In five defects' cells with the usual potentials, a cutoff of 600 eV or four k-points moved an element's in r²SCAN by under 1% on average. No larger cell was tried, and no second code has repeated a film. Against seven measured couplings of Zn, Ga and O in crystalline oxides and hydroxides, r²SCAN's median miss was 20%, which misses our bar of 15%, LAK's 20% and HSE06's 18%. r²SCAN's were 20 to 26% too small at three Ga, 43% at the one Zn, and up to 17% too large at three O. With semicore potentials, which we tried afterwards, its median miss was 18%. We found none at In or H, or in a film. Sites with no such form, which can be most of them, give no value. Two sites that lead to one form count once, and a quantity is over those that have it in all its methods. The methods share their atoms, so they can agree on a difference that is only the sample's scatter."], "members": [{"member": "In:Ga:Zn = 1:0:1, cooled at 10 K/ps", "note": "Over 7 values, with a standard error of about 0.31. In 1, the form relaxes to another structure in HSE06. In 1, the form leaves a lasting rearrangement of the film.", "r²SCAN": 4.56, "LAK": 4.78, "HSE06": 4.61}, {"member": "In:Ga:Zn = 2:1:2, cooled at 10 K/ps", "note": "Over 7 values, with a standard error of about 0.40. In 2, the form relaxes to another structure in HSE06. In 1, the form leaves a lasting rearrangement of the film.", "r²SCAN": 5.02, "LAK": 5.16, "HSE06": 5.12}, {"member": "In:Ga:Zn = 1:1:1, cooled at 10 K/ps", "note": "Over 15 values, with a standard error of about 0.24. In 2, the form leaves a lasting rearrangement of the film. In 1, the form relaxes to another structure in HSE06.", "r²SCAN": 5.52, "LAK": 5.63, "HSE06": 5.6}, {"member": "In:Ga:Zn = 1:2:1, cooled at 10 K/ps", "note": "Over 8 values, with a standard error of about 0.27. In 2, the form leaves a lasting rearrangement of the film.", "r²SCAN": 5.74, "LAK": 5.77, "HSE06": 5.83}, {"member": "In:Ga:Zn = 1:4:1, cooled at 10 K/ps", "note": "Over 9 values, with a standard error of about 0.35. In 1, the form lies over another that a wider search found at its site. In 1, the form leaves a lasting rearrangement of the film. In 1, the form relaxes to another structure in HSE06.", "r²SCAN": 5.34, "LAK": 5.44, "HSE06": 5.42}], "agreement": {"margin": 0.57, "all methods": {"on_each_member's_sign": {"agree": 5, "disagree": 0}, "on_each_pair's_order": {"agree": 4, "disagree": 0, "too_close_to_tell": 6}}, "LAK against r²SCAN": {"on_each_member's_sign": {"agree": 5, "disagree": 0}, "on_each_pair's_order": {"agree": 4, "disagree": 0, "too_close_to_tell": 6}, "mean_difference": 0.12, "mean_absolute_difference_as_percent_of_the_mean_size": 2.3, "mean_absolute_difference_in_changes_between_members_as_percent_of_their_mean_size": 14.7}, "HSE06 against r²SCAN": {"on_each_member's_sign": {"agree": 5, "disagree": 0}, "on_each_pair's_order": {"agree": 4, "disagree": 0, "too_close_to_tell": 6}, "mean_difference": 0.08, "mean_absolute_difference_as_percent_of_the_mean_size": 1.5, "mean_absolute_difference_in_changes_between_members_as_percent_of_their_mean_size": 3.8}}}, {"quantity": "the mean over a film of the size of ¹⁷O's C_Q at the most changed O within 4 Å at charge 0, in MHz", "methods_and_checks": ["Plane-wave PAW DFT in VASP 6.6.1, with the potentials In_d, Ga_d_GW, Zn, O and H, at 450 eV, in a periodic amorphous cell of about 72 metal atoms, made self-consistent at the one k-point (¼, ¼, ¼). Each run begins with a rough one in PBEsol, which in a charged cell gives a BRMIX warning, as it starts from neutral atoms. Every run is a single point at a structure that r²SCAN relaxed in our DFT code, in a cell that a learned potential had quenched. A defect's structure is a minimum from a search about one site. It needn't be the lowest there, nor its charge the stable one. The cell has one defect for about 100 O, and a uniform background cancels any charge. Its O are matched to the perfect film's by the least movement, which also names any vacant site, and a distance from the defect is from the nearest of that site and its H. r²SCAN and LAK are meta-GGAs, and HSE06 is a screened hybrid. A quadrupole coupling, as NMR sees it, is C_Q = eQV_zz/h, where V_zz is the largest principal value in size of the electric field gradient at the nucleus, with the atoms at rest and no spin. η is that tensor's asymmetry, from 0 to 1, and near 1 the sign of C_Q means little. Q is 2.85783 for ²H, −25.58 for ¹⁷O, 772 for ¹¹⁵In, 107 for ⁷¹Ga and 122 for ⁶⁷Zn, in mb (Pyykkö, Mol. Phys. 116, 1328, 2018), the last good to 8%. The cores are frozen, so their polarisation is left out. The atoms described are any H, any hydroxyl's O, the nearest metal to any H on metal and, where electrons are trapped, the nearby metal or pair of metals whose spheres gain most s electrons in r²SCAN. Beside an H, those must also match the metals that hold the electrons in our DFT code. If that leaves no O or no metal, the most changed one is added, which is that within 4 Å whose 1s level the defect moves most, up or down. In, Ga and Zn count as bonded to O within 2.65, 2.35 and 2.5 Å, and to H within 2.45, 2.2 and 2.25, and H to O within 1.3. Against PySCF's r²SCAN with all electrons in 11 small molecules, the gradients at In, Ga and Zn were on average 10 to 12% too small with the usual potentials, and 2 to 4% with semicore ones, which free the next s and p shells. With either they were about 4% too small at O, and 3% too large at H. In four cells of amorphous InGaZnO₄, semicore potentials raised In's by 10%, Ga's by 9% and Zn's by 4%. No value here is corrected for that. In five defects' cells with the usual potentials, a cutoff of 600 eV or four k-points moved an element's in r²SCAN by under 1% on average. No larger cell was tried, and no second code has repeated a film. Against seven measured couplings of Zn, Ga and O in crystalline oxides and hydroxides, r²SCAN's median miss was 20%, which misses our bar of 15%, LAK's 20% and HSE06's 18%. r²SCAN's were 20 to 26% too small at three Ga, 43% at the one Zn, and up to 17% too large at three O. With semicore potentials, which we tried afterwards, its median miss was 18%. We found none at In or H, or in a film. Sites with no such form, which can be most of them, give no value. Two sites that lead to one form count once, and a quantity is over those that have it in all its methods. The methods share their atoms, so they can agree on a difference that is only the sample's scatter."], "members": [{"member": "In:Ga:Zn = 1:0:1, cooled at 10 K/ps", "note": "Over 7 values, with a standard error of about 0.51. In 3, the form leaves a lasting rearrangement of the film. In 1, the form relaxes to another structure in HSE06.", "r²SCAN": 2.64, "LAK": 2.46, "HSE06": 2.78}, {"member": "In:Ga:Zn = 2:1:2, cooled at 10 K/ps", "note": "Over 7 values, with a standard error of about 0.19. In 3, the form leaves a lasting rearrangement of the film.", "r²SCAN": 3.0, "LAK": 2.8, "HSE06": 3.13}, {"member": "In:Ga:Zn = 1:1:1, cooled at 10 K/ps", "note": "Over 15 values, with a standard error of about 0.28. In 6, the form leaves a lasting rearrangement of the film. In 1, the form relaxes to another structure in HSE06.", "r²SCAN": 3.97, "LAK": 3.73, "HSE06": 4.12}, {"member": "In:Ga:Zn = 1:2:1, cooled at 10 K/ps", "note": "Over 8 values, with a standard error of about 0.53. In 3, the form leaves a lasting rearrangement of the film.", "r²SCAN": 4.04, "LAK": 3.78, "HSE06": 4.2}, {"member": "In:Ga:Zn = 1:4:1, cooled at 10 K/ps", "note": "Over 8 values, with a standard error of about 0.56. In 3, the form leaves a lasting rearrangement of the film.", "r²SCAN": 3.43, "LAK": 3.25, "HSE06": 3.56}], "agreement": {"margin": 0.79, "all methods": {"on_each_member's_sign": {"agree": 5, "disagree": 0}, "on_each_pair's_order": {"agree": 4, "disagree": 0, "too_close_to_tell": 6}}, "LAK against r²SCAN": {"on_each_member's_sign": {"agree": 5, "disagree": 0}, "on_each_pair's_order": {"agree": 4, "disagree": 0, "too_close_to_tell": 6}, "mean_difference": -0.212, "mean_absolute_difference_as_percent_of_the_mean_size": 6.2, "mean_absolute_difference_in_changes_between_members_as_percent_of_their_mean_size": null}, "HSE06 against r²SCAN": {"on_each_member's_sign": {"agree": 5, "disagree": 0}, "on_each_pair's_order": {"agree": 4, "disagree": 0, "too_close_to_tell": 6}, "mean_difference": 0.142, "mean_absolute_difference_as_percent_of_the_mean_size": 4.2, "mean_absolute_difference_in_changes_between_members_as_percent_of_their_mean_size": null}}}, {"quantity": "the mean over a film of the size of ⁶⁷Zn's C_Q at the nearest metal to an H on metal at charge 0, in MHz", "methods_and_checks": ["Plane-wave PAW DFT in VASP 6.6.1, with the potentials In_d, Ga_d_GW, Zn, O and H, at 450 eV, in a periodic amorphous cell of about 72 metal atoms, made self-consistent at the one k-point (¼, ¼, ¼). Each run begins with a rough one in PBEsol, which in a charged cell gives a BRMIX warning, as it starts from neutral atoms. Every run is a single point at a structure that r²SCAN relaxed in our DFT code, in a cell that a learned potential had quenched. A defect's structure is a minimum from a search about one site. It needn't be the lowest there, nor its charge the stable one. The cell has one defect for about 100 O, and a uniform background cancels any charge. Its O are matched to the perfect film's by the least movement, which also names any vacant site, and a distance from the defect is from the nearest of that site and its H. r²SCAN and LAK are meta-GGAs, and HSE06 is a screened hybrid. A quadrupole coupling, as NMR sees it, is C_Q = eQV_zz/h, where V_zz is the largest principal value in size of the electric field gradient at the nucleus, with the atoms at rest and no spin. η is that tensor's asymmetry, from 0 to 1, and near 1 the sign of C_Q means little. Q is 2.85783 for ²H, −25.58 for ¹⁷O, 772 for ¹¹⁵In, 107 for ⁷¹Ga and 122 for ⁶⁷Zn, in mb (Pyykkö, Mol. Phys. 116, 1328, 2018), the last good to 8%. The cores are frozen, so their polarisation is left out. The atoms described are any H, any hydroxyl's O, the nearest metal to any H on metal and, where electrons are trapped, the nearby metal or pair of metals whose spheres gain most s electrons in r²SCAN. Beside an H, those must also match the metals that hold the electrons in our DFT code. If that leaves no O or no metal, the most changed one is added, which is that within 4 Å whose 1s level the defect moves most, up or down. In, Ga and Zn count as bonded to O within 2.65, 2.35 and 2.5 Å, and to H within 2.45, 2.2 and 2.25, and H to O within 1.3. Against PySCF's r²SCAN with all electrons in 11 small molecules, the gradients at In, Ga and Zn were on average 10 to 12% too small with the usual potentials, and 2 to 4% with semicore ones, which free the next s and p shells. With either they were about 4% too small at O, and 3% too large at H. In four cells of amorphous InGaZnO₄, semicore potentials raised In's by 10%, Ga's by 9% and Zn's by 4%. No value here is corrected for that. In five defects' cells with the usual potentials, a cutoff of 600 eV or four k-points moved an element's in r²SCAN by under 1% on average. No larger cell was tried, and no second code has repeated a film. Against seven measured couplings of Zn, Ga and O in crystalline oxides and hydroxides, r²SCAN's median miss was 20%, which misses our bar of 15%, LAK's 20% and HSE06's 18%. r²SCAN's were 20 to 26% too small at three Ga, 43% at the one Zn, and up to 17% too large at three O. With semicore potentials, which we tried afterwards, its median miss was 18%. We found none at In or H, or in a film. Sites with no such form, which can be most of them, give no value. Two sites that lead to one form count once, and a quantity is over those that have it in all its methods. The methods share their atoms, so they can agree on a difference that is only the sample's scatter."], "members": [{"member": "In:Ga:Zn = 1:0:1, cooled at 10 K/ps", "note": "Over 5 values, with a standard error of about 3.8. In 2, the form leaves a lasting rearrangement of the film. In 1, the form relaxes to another structure in HSE06.", "r²SCAN": 21.0, "LAK": 21.5, "HSE06": 21.7}, {"member": "In:Ga:Zn = 2:1:2, cooled at 10 K/ps", "note": "Over 4 values, with a standard error of about 4.0. In 3, the form leaves a lasting rearrangement of the film.", "r²SCAN": 23.2, "LAK": 23.6, "HSE06": 23.7}, {"member": "In:Ga:Zn = 1:1:1, cooled at 10 K/ps", "note": "Over 14 values, with a standard error of about 1.9. In 5, the form leaves a lasting rearrangement of the film. In 2, the form relaxes to another structure in HSE06.", "r²SCAN": 18.1, "LAK": 18.4, "HSE06": 18.6}, {"member": "In:Ga:Zn = 1:2:1, cooled at 10 K/ps", "note": "Over 4 values, with a standard error of about 9.1. In 2, the form leaves a lasting rearrangement of the film.", "r²SCAN": 22.6, "LAK": 23.0, "HSE06": 23.1}], "agreement": {"margin": 12.8, "all methods": {"on_each_member's_sign": {"agree": 4, "disagree": 0}, "on_each_pair's_order": {"agree": 0, "disagree": 0, "too_close_to_tell": 6}}, "LAK against r²SCAN": {"on_each_member's_sign": {"agree": 4, "disagree": 0}, "on_each_pair's_order": {"agree": 0, "disagree": 0, "too_close_to_tell": 6}, "mean_difference": 0.4, "mean_absolute_difference_as_percent_of_the_mean_size": 1.9, "mean_absolute_difference_in_changes_between_members_as_percent_of_their_mean_size": null}, "HSE06 against r²SCAN": {"on_each_member's_sign": {"agree": 4, "disagree": 0}, "on_each_pair's_order": {"agree": 0, "disagree": 0, "too_close_to_tell": 6}, "mean_difference": 0.55, "mean_absolute_difference_as_percent_of_the_mean_size": 2.6, "mean_absolute_difference_in_changes_between_members_as_percent_of_their_mean_size": null}}}, {"quantity": "the mean over a film of the size of ⁷¹Ga's C_Q at the nearest metal to an H on metal at charge +2, in MHz", "methods_and_checks": ["Plane-wave PAW DFT in VASP 6.6.1, with the potentials In_d, Ga_d_GW, Zn, O and H, at 450 eV, in a periodic amorphous cell of about 72 metal atoms, made self-consistent at the one k-point (¼, ¼, ¼). Each run begins with a rough one in PBEsol, which in a charged cell gives a BRMIX warning, as it starts from neutral atoms. Every run is a single point at a structure that r²SCAN relaxed in our DFT code, in a cell that a learned potential had quenched. A defect's structure is a minimum from a search about one site. It needn't be the lowest there, nor its charge the stable one. The cell has one defect for about 100 O, and a uniform background cancels any charge. Its O are matched to the perfect film's by the least movement, which also names any vacant site, and a distance from the defect is from the nearest of that site and its H. r²SCAN and LAK are meta-GGAs, and HSE06 is a screened hybrid. A quadrupole coupling, as NMR sees it, is C_Q = eQV_zz/h, where V_zz is the largest principal value in size of the electric field gradient at the nucleus, with the atoms at rest and no spin. η is that tensor's asymmetry, from 0 to 1, and near 1 the sign of C_Q means little. Q is 2.85783 for ²H, −25.58 for ¹⁷O, 772 for ¹¹⁵In, 107 for ⁷¹Ga and 122 for ⁶⁷Zn, in mb (Pyykkö, Mol. Phys. 116, 1328, 2018), the last good to 8%. The cores are frozen, so their polarisation is left out. The atoms described are any H, any hydroxyl's O, the nearest metal to any H on metal and, where electrons are trapped, the nearby metal or pair of metals whose spheres gain most s electrons in r²SCAN. Beside an H, those must also match the metals that hold the electrons in our DFT code. If that leaves no O or no metal, the most changed one is added, which is that within 4 Å whose 1s level the defect moves most, up or down. In, Ga and Zn count as bonded to O within 2.65, 2.35 and 2.5 Å, and to H within 2.45, 2.2 and 2.25, and H to O within 1.3. Against PySCF's r²SCAN with all electrons in 11 small molecules, the gradients at In, Ga and Zn were on average 10 to 12% too small with the usual potentials, and 2 to 4% with semicore ones, which free the next s and p shells. With either they were about 4% too small at O, and 3% too large at H. In four cells of amorphous InGaZnO₄, semicore potentials raised In's by 10%, Ga's by 9% and Zn's by 4%. No value here is corrected for that. In five defects' cells with the usual potentials, a cutoff of 600 eV or four k-points moved an element's in r²SCAN by under 1% on average. No larger cell was tried, and no second code has repeated a film. Against seven measured couplings of Zn, Ga and O in crystalline oxides and hydroxides, r²SCAN's median miss was 20%, which misses our bar of 15%, LAK's 20% and HSE06's 18%. r²SCAN's were 20 to 26% too small at three Ga, 43% at the one Zn, and up to 17% too large at three O. With semicore potentials, which we tried afterwards, its median miss was 18%. We found none at In or H, or in a film. Sites with no such form, which can be most of them, give no value. Two sites that lead to one form count once, and a quantity is over those that have it in all its methods. The methods share their atoms, so they can agree on a difference that is only the sample's scatter."], "members": [{"member": "In:Ga:Zn = 1:1:1, cooled at 10 K/ps", "note": "Over 6 values, with a standard error of about 2.0. In 1, the form leaves a lasting rearrangement of the film.", "r²SCAN": 15.2, "LAK": 15.2, "HSE06": 15.7}, {"member": "In:Ga:Zn = 1:2:1, cooled at 10 K/ps", "note": "Over 4 values, with a standard error of about 4.5. In 1, the form leaves a lasting rearrangement of the film.", "r²SCAN": 18.0, "LAK": 18.1, "HSE06": 18.6}, {"member": "In:Ga:Zn = 1:4:1, cooled at 10 K/ps", "note": "Over 7 values, with a standard error of about 1.2. In 1, the form lies over another that a wider search found at its site. In 1, the form leaves a lasting rearrangement of the film.", "r²SCAN": 20.3, "LAK": 20.3, "HSE06": 21.0}], "agreement": {"margin": 6.3, "all methods": {"on_each_member's_sign": {"agree": 3, "disagree": 0}, "on_each_pair's_order": {"agree": 0, "disagree": 0, "too_close_to_tell": 3}}, "LAK against r²SCAN": {"on_each_member's_sign": {"agree": 3, "disagree": 0}, "on_each_pair's_order": {"agree": 0, "disagree": 0, "too_close_to_tell": 3}, "mean_difference": 0.0333, "mean_absolute_difference_as_percent_of_the_mean_size": 0.2, "mean_absolute_difference_in_changes_between_members_as_percent_of_their_mean_size": null}, "HSE06 against r²SCAN": {"on_each_member's_sign": {"agree": 3, "disagree": 0}, "on_each_pair's_order": {"agree": 0, "disagree": 0, "too_close_to_tell": 3}, "mean_difference": 0.6, "mean_absolute_difference_as_percent_of_the_mean_size": 3.4, "mean_absolute_difference_in_changes_between_members_as_percent_of_their_mean_size": null}}}, {"quantity": "the mean over a film of the size of ⁷¹Ga's C_Q at the nearest metal to an H on metal at charge 0, in MHz", "methods_and_checks": ["Plane-wave PAW DFT in VASP 6.6.1, with the potentials In_d, Ga_d_GW, Zn, O and H, at 450 eV, in a periodic amorphous cell of about 72 metal atoms, made self-consistent at the one k-point (¼, ¼, ¼). Each run begins with a rough one in PBEsol, which in a charged cell gives a BRMIX warning, as it starts from neutral atoms. Every run is a single point at a structure that r²SCAN relaxed in our DFT code, in a cell that a learned potential had quenched. A defect's structure is a minimum from a search about one site. It needn't be the lowest there, nor its charge the stable one. The cell has one defect for about 100 O, and a uniform background cancels any charge. Its O are matched to the perfect film's by the least movement, which also names any vacant site, and a distance from the defect is from the nearest of that site and its H. r²SCAN and LAK are meta-GGAs, and HSE06 is a screened hybrid. A quadrupole coupling, as NMR sees it, is C_Q = eQV_zz/h, where V_zz is the largest principal value in size of the electric field gradient at the nucleus, with the atoms at rest and no spin. η is that tensor's asymmetry, from 0 to 1, and near 1 the sign of C_Q means little. Q is 2.85783 for ²H, −25.58 for ¹⁷O, 772 for ¹¹⁵In, 107 for ⁷¹Ga and 122 for ⁶⁷Zn, in mb (Pyykkö, Mol. Phys. 116, 1328, 2018), the last good to 8%. The cores are frozen, so their polarisation is left out. The atoms described are any H, any hydroxyl's O, the nearest metal to any H on metal and, where electrons are trapped, the nearby metal or pair of metals whose spheres gain most s electrons in r²SCAN. Beside an H, those must also match the metals that hold the electrons in our DFT code. If that leaves no O or no metal, the most changed one is added, which is that within 4 Å whose 1s level the defect moves most, up or down. In, Ga and Zn count as bonded to O within 2.65, 2.35 and 2.5 Å, and to H within 2.45, 2.2 and 2.25, and H to O within 1.3. Against PySCF's r²SCAN with all electrons in 11 small molecules, the gradients at In, Ga and Zn were on average 10 to 12% too small with the usual potentials, and 2 to 4% with semicore ones, which free the next s and p shells. With either they were about 4% too small at O, and 3% too large at H. In four cells of amorphous InGaZnO₄, semicore potentials raised In's by 10%, Ga's by 9% and Zn's by 4%. No value here is corrected for that. In five defects' cells with the usual potentials, a cutoff of 600 eV or four k-points moved an element's in r²SCAN by under 1% on average. No larger cell was tried, and no second code has repeated a film. Against seven measured couplings of Zn, Ga and O in crystalline oxides and hydroxides, r²SCAN's median miss was 20%, which misses our bar of 15%, LAK's 20% and HSE06's 18%. r²SCAN's were 20 to 26% too small at three Ga, 43% at the one Zn, and up to 17% too large at three O. With semicore potentials, which we tried afterwards, its median miss was 18%. We found none at In or H, or in a film. Sites with no such form, which can be most of them, give no value. Two sites that lead to one form count once, and a quantity is over those that have it in all its methods. The methods share their atoms, so they can agree on a difference that is only the sample's scatter."], "members": [{"member": "In:Ga:Zn = 1:1:1, cooled at 10 K/ps", "note": "Over 7 values, with a standard error of about 2.6. In 3, the form leaves a lasting rearrangement of the film.", "r²SCAN": 14.6, "LAK": 14.5, "HSE06": 14.9}, {"member": "In:Ga:Zn = 1:2:1, cooled at 10 K/ps", "note": "Over 9 values, with a standard error of about 2.3. In 3, the form leaves a lasting rearrangement of the film.", "r²SCAN": 18.4, "LAK": 18.5, "HSE06": 19.0}, {"member": "In:Ga:Zn = 1:4:1, cooled at 10 K/ps", "note": "Over 11 values, with a standard error of about 1.3. In 4, the form leaves a lasting rearrangement of the film.", "r²SCAN": 22.9, "LAK": 22.9, "HSE06": 23.5}], "agreement": {"margin": 3.6, "all methods": {"on_each_member's_sign": {"agree": 3, "disagree": 0}, "on_each_pair's_order": {"agree": 3, "disagree": 0}}, "LAK against r²SCAN": {"on_each_member's_sign": {"agree": 3, "disagree": 0}, "on_each_pair's_order": {"agree": 3, "disagree": 0}, "mean_difference": 0.0, "mean_absolute_difference_as_percent_of_the_mean_size": 0.4, "mean_absolute_difference_in_changes_between_members_as_percent_of_their_mean_size": 2.4}, "HSE06 against r²SCAN": {"on_each_member's_sign": {"agree": 3, "disagree": 0}, "on_each_pair's_order": {"agree": 3, "disagree": 0}, "mean_difference": 0.5, "mean_absolute_difference_as_percent_of_the_mean_size": 2.7, "mean_absolute_difference_in_changes_between_members_as_percent_of_their_mean_size": 3.6}}}]}